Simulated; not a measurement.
{"formula": "C7H8AgN5O3", "space_group": "P-1", "property": "relaxed structure and formation energy", "method": {"name": "r²SCAN+rVV10", "program": "dft", "known_error": "On molecular and organic crystals with hydrogen in our tests, none with a Hubbard U, it put 14 formation energies 0.1 eV per atom below their measured enthalpies, and made volumes 5% too small, on average. Its competing phases and elements may have used any of our builds. Put on one zero, their energies agreed within 0.13 meV per atom in nine of ten, but about one magnetic run in fifty ended in another state."}, "notes": ["The hull is built from a list of measured and predicted phases of these elements, in the same method. Most of those were relaxed by a learned potential and then loosely by DFT, which in a few left the potential's cell as it was.", "In our tests the cohesive energies of 22 transition metals missed by 0.4 eV per atom on average, and a compound carries its elements' errors in proportion.", "The formation energy leaves out zero-point energy, which matters with so much hydrogen.", "An organic compound can lie far above the hull and still keep, since its bonds change only over high barriers.", "The groups are judged by their atoms' distances, and leave out bonds to metals.", "A label such as C1 counts that element's sites, in the structure's order.", "The formation energy is relative to fcc Ag, graphite, O₂ molecules, N₂ molecules and H₂ molecules.", "Our list of phases has no other structure of this formula, so none was compared.", "r²SCAN+rVV10 puts Cu's and Ag's filled d levels too high, so such a compound's gap is typically 0.6 to 1.1 eV too narrow, and can close."], "caution": "Some of these results are doubtful; see the notes after them.", "values": {"formation_energy_eV_per_atom": -0.112, "energy_above_hull_meV_per_atom": 370, "cohesive_energy_eV_per_atom": 4.63, "band_gap_eV": 2.11, "gap_is_direct": true, "least_direct_gap_eV": 2.11, "density_g_per_cm3": 2.37, "volume_Å3_per_atom": 9.27, "magnetic_order": "none", "covalent_groups_of_non_metals_per_formula_unit": {"C7H8N4": 1, "NO3": 1}, "dimensions_of_bonding": 1, "is_polar": false, "nearest_neighbours_Å": {"C–H": 1.08, "O–N": 1.25, "C–N": 1.32, "Ag–N": 2.19}, "neighbours": {"Ag": "2 N at 2.19 and 2.21 Å (165° apart), 3 O (1 at 2.55, 1 at 2.64 and 1 at 3.00 Å) and 1 Ag at 2.97 Å [2 more O at 3.21 to 3.23 Å]", "C1": "3 N (2 at 1.33 and 1 at 1.38 Å)", "C2": "1 H at 1.08 Å and 2 C at 1.38 and 1.41 Å (C–C–C 121°)", "C3 and C4": "1 N at 1.34 to 1.36 Å and 2 C at 1.38 to 1.49 Å", "C5 and C7": "3 H at 1.09 Å and 1 C at 1.47 to 1.49 Å", "C6": "1 H at 1.08 Å and 2 N at 1.32 and 1.35 Å (N–C–N 115°)", "O1 and O2": "1 N at 1.25 Å", "O3": "1 N at 1.27 Å and 3 Ag (1 at 2.55, 1 at 2.64 and 1 at 3.00 Å)", "N1 and N3": "2 C at 1.33 to 1.35 Å (104 to 117° apart) and 1 Ag at 2.19 to 2.21 Å", "N2": "2 C at 1.36 and 1.38 Å and 1 N at 1.36 Å", "N4": "1 C at 1.32 Å and 1 N at 1.36 Å (C–N–N 102°)", "N5": "3 O (2 at 1.25 and 1 at 1.27 Å)", "H1, H2, H3, H4, H5, H6, H7 and H8": "1 C at 1.08 to 1.09 Å"}, "shortest_distances_of_other_pairs_Å": {"Ag–C": 3.07}, "lowest_mixture_of_other_formulas": [{"formula": "NH4CH2O2N", "space_group": "Ibam", "share_of_atoms": 0.516, "formation_energy_eV_per_atom": -0.731, "structure_is_from": "the Materials Project"}, {"formula": "C", "share_of_atoms": 0.234}, {"formula": "N2", "space_group": "P4_2/mnm", "share_of_atoms": 0.104, "formation_energy_eV_per_atom": -0.047, "structure_is_from": "the Materials Project"}, {"formula": "NH4HCO3", "space_group": "Pccn", "share_of_atoms": 0.104, "formation_energy_eV_per_atom": -0.965, "structure_is_from": "the Materials Project"}, {"formula": "Ag", "share_of_atoms": 0.042}], "energy_above_that_mixture_meV_per_atom": 370}, "measured": ["The calculation began from the structure of COD 1511772 (Journal of Molecular Structure, 1995, doi:10.1016/0022-2860(95)08891-X).", "Measured: volume 10.00 Å³/atom (298 K, diffraction)."], "structure": {"cell": {"a": 4.828, "b": 9.509, "c": 10.373, "alpha": 103.48, "beta": 101.58, "gamma": 97.95}, "sites": [["Ag", "2i", 0.1575, 0.4451, 0.3955], ["C", "2i", 0.0751, 0.2719, 0.6162], ["C", "2i", 0.0291, 0.7712, 0.1498], ["C", "2i", 0.1257, 0.1361, 0.7851], ["C", "2i", 0.1279, 0.6599, 0.2045], ["C", "2i", 0.2465, 0.0178, 0.8323], ["C", "2i", 0.3117, 0.1597, 0.4885], ["C", "2i", 0.29, 0.5575, 0.1338], ["O", "2i", 0.3345, 0.7066, 0.8835], ["O", "2i", 0.2764, 0.1906, 0.1606], ["O", "2i", 0.4088, 0.6401, 0.6799], ["N", "2i", 0.0746, 0.6384, 0.321], ["N", "2i", 0.1696, 0.1604, 0.666], ["N", "2i", 0.1672, 0.2724, 0.5033], ["N", "2i", 0.32, 0.0874, 0.5835], ["N", "2i", 0.4895, 0.7203, 0.8028], ["H", "2i", 0.0702, 0.7837, 0.0538], ["H", "2i", 0.1337, 0.9103, 0.7641], ["H", "2i", 0.2235, 0.0225, 0.9351], ["H", "2i", 0.1581, 0.4463, 0.0997], ["H", "2i", 0.4736, 0.0284, 0.8303], ["H", "2i", 0.3446, 0.5899, 0.0467], ["H", "2i", 0.4153, 0.1305, 0.4057], ["H", "2i", 0.4849, 0.5513, 0.2051]], "relaxed_in": "r²SCAN+rVV10", "before_relaxation": {"source": "a measured one from the Crystallography Open Database", "space_group": "P-1", "cell": {"a": 5.13, "b": 9.601, "c": 10.332, "alpha": 103.73, "beta": 99.14, "gamma": 97.67}, "sites": [["Ag", "2i", 0.1393, 0.4363, 0.385], ["C", "2i", 0.0683, 0.2722, 0.6182], ["C", "2i", 0.0685, 0.7807, 0.1557], ["C", "2i", 0.0858, 0.13, 0.781], ["C", "2i", 0.1502, 0.667, 0.2073], ["C", "2i", 0.1898, 0.0084, 0.8247], ["C", "2i", 0.3088, 0.1654, 0.4932], ["C", "2i", 0.3155, 0.5691, 0.1358], ["O", "2i", 0.2512, 0.6921, 0.8534], ["O", "2i", 0.3451, 0.217, 0.1461], ["O", "2i", 0.4101, 0.6439, 0.676], ["N", "2i", 0.0838, 0.6399, 0.32], ["N", "2i", 0.1486, 0.1604, 0.6657], ["N", "2i", 0.1701, 0.2773, 0.5078], ["N", "2i", 0.3045, 0.0898, 0.5847], ["N", "2i", 0.4421, 0.7087, 0.7974], ["H", "2i", 0.121, 0.8, 0.075], ["H", "2i", 0.142, 0.922, 0.757], ["H", "2i", 0.172, 0.004, 0.893], ["H", "2i", 0.224, 0.487, 0.096], ["H", "2i", 0.367, 0.013, 0.833], ["H", "2i", 0.372, 0.605, 0.067], ["H", "2i", 0.41, 0.14, 0.421], ["H", "2i", 0.48, 0.565, 0.191]]}}, "notes_on_the_results": {"notes": ["DFT reaches this structure both by itself and after a learned potential has taken the relaxation's first steps. No distortion of lower symmetry was looked for, except any that an order of spins or orbitals brings, so the crystal may be unstable against one.", "The crystal's relaxation moved far from the starting structure.", "Its volume ends 7% smaller than in the measured structure from which it began. The calculation leaves out thermal and zero-point expansion.", "Through its 3 O, Ag shares edges with 2 Ag, and corners with 2 Ag (Ag–O–Ag 137°) and 3 N. Through its 3 O, N5 shares corners with 3 Ag. That count leaves out C.", "The strongest bonds, judged by their lengths, form chains, and the shortest contact between those is O–H at 2.23 Å. Between atoms other than H it is C–O at 3.01 Å.", "No moments survive from a start with parallel spins.", "The band gap is direct, at a point near k = (−0.39, 0.04, 0.45). The valence bands are as high at a point near k = (0.38, 0.12, −0.5), to within 0.01 eV. The conduction bands are as low at the zone-boundary point k = (0.5, 0, −0.5), to within 0.01 eV. Here k is in the reciprocal axes of the conventional cell."]}, "run_times": {"relaxation_and_ground_state": ["The learned potential PET-MAD, first guess at the structure, which DFT may not use (48 atoms): 31 s on 4 vCPUs (AMD EPYC).", "r²SCAN+rVV10 single point, 2 runs (48 atoms, 20 k-points, spin-polarised): 14 to 17 s each on 16 vCPUs (Intel Xeon).", "r²SCAN+rVV10 relaxation, 5 runs (48 atoms): from 17 s (16 k-points, 2 steps) to 55 s (20 k-points, 16 steps) on 16 vCPUs (Intel Xeon), summing to 3.0 min.", "r²SCAN+rVV10 single point with band energies, 3 runs (48 atoms, 20 k-points): from 15 s (bands at 15 k-points) to 29 s (bands at 69 k-points) on 16 vCPUs (Intel Xeon), summing to 61 s.", "Together these used 75 vCPU-minutes."]}}